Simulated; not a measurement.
{"formula": "Mo2Sb2O11", "space_group": "R-3m", "property": "electric field gradients and quadrupole couplings", "method": {"name": "r²SCAN+rVV10", "program": "dft", "known_error": "In our tests on 74 crystals, 83 quadrupole couplings of various elements lay typically 10% from the measured ones, and within 25% four times in five, though small ones can be far off."}, "notes": ["The gradients are for atoms at rest. Vzz is the tensor's principal value of largest size. A coupling is the size of eQVzz/h, for the isotope's tabulated quadrupole moment Q (Stone, IAEA, INDC(NDS)-0833, 2021). A site's number counts its element's sites in the structure's order.", "Spin–orbit coupling is left out, which can move the gradients at and beside Sb. In our tests it moved some heavy elements' by next to nothing, and Bi's in Bi₂Se₃ by over half.", "The remaining notes are on the crystal's structure and ground state.", "The gap in r²SCAN+rVV10 is typically 20 to 30% too narrow, by our tests."], "structure": {"cell": {"a": 5.604, "c": 24.797}, "sites": [["Mo", "6c", 0, 0, 0.3858], ["Sb", "6c", 0, 0, 0.1273], ["O", "6c", 0, 0, 0.3174], ["O", "9d", 0.5, 0, 0.5], ["O", "18h", 0.1592, 0.8408, 0.0756]], "relaxed_in": "r²SCAN+rVV10", "starting_structure": "a calculated one from the Open Quantum Materials Database"}, "values": {"sites": {"Mo": {"Vzz_1e21_V_per_m2": -1.28, "asymmetry": 0.0, "isotope": "95Mo", "quadrupole_coupling_size_MHz": 0.681, "highest_NQR_line_MHz": 0.204}, "Sb": {"Vzz_1e21_V_per_m2": 3.99, "asymmetry": 0.0, "Vzz_axis": "along c", "isotope": "121Sb", "quadrupole_coupling_size_MHz": 52.4, "highest_NQR_line_MHz": 15.7}, "O1": {"Vzz_1e21_V_per_m2": 0.96, "asymmetry": 0.0, "isotope": "17O", "quadrupole_coupling_size_MHz": 0.596, "highest_NQR_line_MHz": 0.179}, "O2": {"Vzz_1e21_V_per_m2": 16.4, "asymmetry": 0.01, "isotope": "17O", "quadrupole_coupling_size_MHz": 10.1, "highest_NQR_line_MHz": 3.04}, "O3": {"Vzz_1e21_V_per_m2": 8.43, "asymmetry": 0.29, "isotope": "17O", "quadrupole_coupling_size_MHz": 5.22, "highest_NQR_line_MHz": 1.54}}}, "ground_state": {"method": "r²SCAN+rVV10", "program": "dft", "energy_above_hull_meV_per_atom": 69, "magnetic_order": "none"}, "notes_on_the_results": {"notes": ["By Löwdin's projections, Sb's p orbital along the axis of Vzz holds 0.56 electrons, and the two across it 0.57 each on average. These counts move charge from anions to cations, so they compare only between sites with like neighbours, and to about 0.03 electron. In our tests an imbalance of under 0.2 electron followed the gradient poorly."]}, "run_times": {"this_property": ["r²SCAN+rVV10 single point with electric field gradients (15 atoms, 196 k-points): 16 s on 4 vCPUs (AMD EPYC).", "r²SCAN+rVV10 single point (15 atoms, 196 k-points): 19 s on 4 vCPUs (AMD EPYC).", "Together these used 2.3 vCPU-minutes."]}}